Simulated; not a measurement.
{"formula": "C10H14CdN8O2", "space_group": "P-1", "property": "orbital make-up of the electronic states", "method": {"name": "r²SCAN+rVV10, with Löwdin's projections of the states", "program": "our DFT code", "known_error": "In our tests on 61 crystals, our DFT code and VASP agreed within 0.05 eV on a centre and 1 point on a share nine times in ten, but another choice of orbitals often changes a share by 10 to 60% of itself, and typically moves a centre by 0.1 eV, or by 0.3 for an early metal's d and 0.7 for a metal's p."}, "notes": ["Our DFT code projects the states on free atoms' orbitals, made orthogonal by Löwdin's method, and our own script averages over energy, so counts and shares are approximate.", "A shell's centre is the mean energy of the middle 80% of its filled states, over all its element's atoms, and its marks are the means around their 10% and 90% points. Its count includes its share of the bonds, so a formally empty shell has one too.", "What a shell has below the lowest energy that is counted, as in the 2s bands of N, O and F, is left out, so its count can be short.", "In our tests against measurement (in arXiv:1505.05245 and arXiv:2007.11150), r²SCAN put the d states of Zn and Cd 1.6 to 3.2 eV too high.", "Energies are from the valence-band top, and states are counted down to −12 eV, or −17 for Cd 4d. A shell may have gaps between its marks, so its centre is a mean and needn't be a level. Weight in a distant band can pull a mark far out, and the centre too.", "The shares of the highest filled and the lowest empty state are means over any states that are degenerate with them. Those within 0.3 eV can differ, since a flatter band nearby can outweigh that state.", "The rest of the states lies in shells that aren't named, such as most elements' outer s, or in no orbital, as between the atoms. Most metals' empty p shells aren't projected on, so their neighbours' counts and shares take in part of that weight.", "The remaining notes are on the crystal's structure and ground state.", "The gap in r²SCAN+rVV10 is typically 20 to 30% too narrow, by our tests."], "values": {"filled_shells": {"Cd 4d": {"electrons_per_atom": 9.9, "centre_eV": -6.23, "lower_mark_eV": -7.2, "upper_mark_eV": -3.9}, "C 2p": {"electrons_per_atom": 2.5, "centre_eV": -4.78, "lower_mark_eV": -8.3, "upper_mark_eV": -2.6}, "O 2p": {"electrons_per_atom": 4.7, "centre_eV": -3.09, "lower_mark_eV": -6.9, "upper_mark_eV": -0.4}, "N 2p": {"electrons_per_atom": 3.6, "centre_eV": -3.44, "lower_mark_eV": -8.2, "upper_mark_eV": -0.3}, "H 1s": {"electrons_per_atom": 0.7, "centre_eV": -4.85, "lower_mark_eV": -8.3, "upper_mark_eV": -2.0}}, "shares_within_0.3_eV_of_the_valence_band_top_percent": {"N 2p": 72, "O 2p": 15, "H 1s": 5, "C 2p": 5, "Cd 4d": 1, "the rest": 2}, "shares_within_0.3_eV_of_the_conduction_band_bottom_percent": {"C 2p": 47, "N 2p": 20, "O 2p": 11, "H 1s": 5, "the rest": 18}, "shares_of_the_highest_filled_state_percent": {"N 2p": 48, "O 2p": 28, "H 1s": 12, "C 2p": 10, "the rest": 2}, "shares_of_the_lowest_empty_state_percent": {"C 2p": 48, "N 2p": 19, "O 2p": 11, "H 1s": 5, "the rest": 16}}, "structure": {"cell": {"a": 6.325, "b": 7.507, "c": 8.085, "alpha": 98.9, "beta": 104.1, "gamma": 104.77}, "sites": [["Cd", "1a", 0, 0, 0], ["C", "2i", 0.1452, 0.8107, 0.5404], ["C", "2i", 0.2047, 0.6296, 0.9028], ["C", "2i", 0.2535, 0.3365, 0.8645], ["C", "2i", 0.457, 0.1235, 0.2981], ["C", "2i", 0.4018, 0.6794, 0.4057], ["O", "2i", 0.258, 0.1322, 0.2764], ["N", "2i", 0.1627, 0.762, 0.9663], ["N", "2i", 0.258, 0.1876, 0.8899], ["N", "2i", 0.257, 0.4942, 0.8202], ["N", "2i", 0.3723, 0.7939, 0.5552], ["H", "2i", 0.0233, 0.6718, 0.5231], ["H", "2i", 0.0903, 0.8686, 0.4272], ["H", "2i", 0.1486, 0.9048, 0.6582], ["H", "2i", 0.3003, 0.5313, 0.3834], ["H", "2i", 0.4184, 0.3111, 0.5691], ["H", "2i", 0.3445, 0.7304, 0.2884], ["H", "2i", 0.5047, 0.0433, 0.1953]], "relaxed_in": "r²SCAN+rVV10", "starting_structure": "a measured one from the Crystallography Open Database"}, "ground_state": {"method": "r²SCAN+rVV10", "program": "our DFT code", "energy_above_hull_meV_per_atom": 215, "magnetic_order": "none"}, "notes_on_the_results": {"notes": ["The remaining notes are on the crystal's structure and ground state.", "Its volume ends 10% smaller and its cell's c ends 6% shorter than in the measured structure from which it began. The calculation leaves out thermal and zero-point expansion."]}, "run_times": {"this_property": ["Our DFT code, r²SCAN+rVV10 single point with density of states (35 atoms, 80 k-points, 640-point k-mesh for the density of states): 68 s on 16 vCPUs (AMD EPYC)."]}}